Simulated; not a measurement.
{"formula": "CdCr2O4", "space_group": "Fd-3m", "property": "the optical frequencies, with the atoms that move in each", "method": {"name": "lattice dynamics at Γ, starting from the crystal as relaxed in HSE06+D3", "program": "our DFT code", "run_in": "HSE06+D3", "as_run": ["Our DFT code calculated the vibrations at Γ by perturbation theory in HSE06+D3, for the relaxed crystal, in its magnetic order and averaged over that order's domains. The force constants come from a coarser k-mesh than usual, on which soft polar vibrations come out too soft."], "in_general": "The harmonic frequencies at the zone centre of the primitive cell are calculated in the ground state's own method and magnetic order, for a metal or an insulator. They leave out the longitudinal shift, anharmonicity and the rest of the zone, so they can't show that a crystal is stable. Against 15 or more crystals' measurements, r²SCAN's and HSE06's highest frequency was typically 2 or 3% off, more if soft. Our DFT code gives the force constants, or VASP the forces on displaced atoms, from which our own scripts take them. The scripts impose the crystal's symmetry and the acoustic sum rule, and find the modes."}, "structure": {"origin_choice": 2, "cell": {"a": 8.541}, "sites": [["Cd", "8a", 0.125, 0.125, 0.125], ["Cr", "16d", 0.5, 0.5, 0.5], ["O", "32e", 0.2684, 0.2684, 0.2684]], "relaxed_in": "HSE06+D3", "starting_structure": "a measured one from the Crystallography Open Database"}, "values": {"lowest_optical_vibration_at_Γ_in_cm⁻¹": 138, "highest_vibration_at_Γ_without_the_longitudinal_shift_in_cm⁻¹": 720}, "notes_on_the_results": {"notes": ["Our DFT code calculated the vibrations at Γ by perturbation theory in HSE06+D3, for the relaxed crystal, in its magnetic order and averaged over that order's domains. The force constants come from a coarser k-mesh than usual, on which soft polar vibrations come out too soft.", "Optical vibrations at Γ in cm⁻¹, each with the element that has the largest share of its kinetic energy: 138 (×3, 96% Cd), 153 (×3, 51% Cd), 206 (×3, 74% Cr), 310 (×2, 99% Cr), 370 (×3, 83% Cr), 416 (×3, 100% O), 438 (×3, 74% O), 455 (×2, 100% O), 467 (98% Cr), 472 (×3, 67% O), 477 (×2, 99% O), 515 (×3, 98% O), 620 (×3, 99% O), 621 (×3, 84% O), 685 (98% O), 720 (100% O). In a polar crystal these are the transverse frequencies.", "Each element's frequency in cm⁻¹, if one of its atoms moved in every primitive cell, all in step, with the other atoms held, as a root mean square over sites and directions: Cd 169, Cr 344 and O 509. The root mean square of all the frequencies at Γ, with the three acoustic ones as zero, is 431 cm⁻¹."]}, "run_times": {"this_calculation": ["Our DFT code, HSE06+D3 DFPT Γ-point phonons with their ground state (28 atoms, 18 k-points, spin-polarised): 66 min on 32 vCPUs (AMD EPYC)."]}}